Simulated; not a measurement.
{"formula": "BaRuO4", "space_group": "P2_1/c", "property": "band gap", "method": {"name": "HSE06, without phonons or spin–orbit coupling", "program": "dft", "known_error": "In our one test on a magnet of a 4d or 5d metal HSE06's gap was about 2 eV wider than the measured one, and in 44 magnetic insulators of 3d metals it missed by 0.7 eV on average."}, "notes": ["Whether the gap is direct is judged in the zone of the magnetic cell, which is twice as large as the crystal's primitive cell and folds its bands.", "Excitations within a partly filled d shell can absorb light far below this gap.", "An atomic sphere holds only a third to three quarters of a 4d or 5d ion's spin.", "The remaining notes are on the crystal's structure and ground state.", "r²SCAN can choose the wrong magnetic order, or give one to a crystal that really has none."], "caution": "The crystal's structure or ground state is in some doubt; see the notes after the results.", "values": {"band_gap_eV": 2.5, "gap_type": "direct", "least_direct_gap_eV": 2.5, "sizes_of_the_largest_moments_within_atomic_spheres_μB": {"Ru": 0.82, "O": 0.2}}, "structure": {"cell": {"a": 7.259, "b": 7.826, "c": 9.076, "beta": 126.64}, "sites": [["Ba", "4e", 0.1707, 0.1571, 0.2771], ["Ru", "4e", 0.3102, 0.6699, 0.1965], ["O", "4e", 0.1077, 0.6602, 0.6123], ["O", "4e", 0.1973, 0.5028, 0.2508], ["O", "4e", 0.3224, 0.621, 0.0111], ["O", "4e", 0.4038, 0.2263, 0.1272]], "relaxed_in": "r²SCAN", "starting_structure": "a calculated one from the Alexandria database"}, "ground_state": {"method": "r²SCAN", "program": "dft", "energy_above_hull_meV_per_atom": 2, "band_gap_eV": 1.19, "magnetic_order": "antiferromagnetic"}, "notes_on_the_results": {"notes": ["The remaining notes are on the crystal's structure and ground state.", "The ground state leaves out spin–orbit coupling, which is strong on Ru, and can change or remove the moments, and with them the order and any gap."]}, "run_times": {"this_property": ["HSE06 single point with band energies (48 atoms, 12 k-points, bands at 2 k-points, spin-polarised): 6.9 min on 32 vCPUs (AMD EPYC)."]}}